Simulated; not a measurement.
{"formula": "ZrZnSb2", "space_group": "P4/mmm", "property": "Bader charges", "method": {"name": "r²SCAN, with Bader's analysis of the density", "program": "our DFT code", "known_error": "In our tests on over 100 crystals, our DFT code's and VASP's mean charges of an element differed by 0.01 e in the median, and by about 0.3 e at most, in perchlorates, where our DFT code's match a calculation with all the electrons."}, "notes": ["A Bader charge is not an oxidation state: in a salt it's usually smaller, and in an alloy it also counts how the atoms share the space.", "Our own script averages the atoms' charges, and gives any maximum of the density on a bond between two like atoms of a non-metal or metalloid to those atoms.", "Electrons between the atoms, as in an electride, count as an atom's unless the density has a maximum there.", "The values leave out spin–orbit coupling."], "values": {"mean_charges_e": {"Zr": 1.35, "Zn": 0.07, "Sb": -0.71}, "mean_basin_volumes_Å3": {"Zr": 16.0, "Zn": 16.9, "Sb": 27.3}}, "structure": {"cell": {"a": 3.804, "c": 6.048}, "sites": [["Zr", "1a", 0, 0, 0], ["Zn", "1b", 0, 0, 0.5], ["Sb", "2h", 0.5, 0.5, 0.2487]], "relaxed_in": "r²SCAN", "starting_structure": "a calculated one from the Alexandria database"}, "ground_state": {"method": "r²SCAN", "program": "our DFT code", "energy_above_hull_meV_per_atom": 150, "magnetic_order": "none"}, "run_times": {"this_property": ["Our DFT code, r²SCAN single point with Bader charges (4 atoms, 2,366 k-points): 27 s on 4 vCPUs (Intel Xeon)."]}}